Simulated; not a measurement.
{"title": "Ta dissolved in Ni₃Si", "series": ["Guests in Ni₃Si, between the sites", "Guests in Ni₃Si, on the Ni site", "Guests in Ni₃Si, on the Si site", "Ta in silicides, between the sites", "Ta in silicides, on a metal's site", "Ta in silicides, on a non-metal's site"], "method": "Plane-wave PAW DFT in our DFT code, in a neutral periodic cell of the ideal crystal, of fixed size, at 0 K, with no zero-point energy or spin–orbit coupling. The learned potential PET-MAD-S 1.6 proposed starting structures, and gives none of the values. r²SCAN relaxed them with quicker settings: a 2×2×2 k-mesh, a smearing of 0.2 eV, coarser grids, larger cores for a host's late metals, and plane waves that fade out around 390 eV. r²SCAN's energies are single points at those structures, on a 7×7×7 mesh (interpolated from a coarser one) with that cutoff at 510 eV and a search for lower electronic and magnetic states, and are extrapolated from a smearing of 0.1 eV to none. PBEsol, RPBE and optB86b-vdW gave single points on the coarse mesh, with spin only where r²SCAN has moments and with those structures stretched to each one's own lattice, and take r²SCAN's correction for the mesh. Tantalum has 13 valence electrons.", "definitions": "A solution energy is that of putting one guest atom in the crystal, and is positive where that costs energy. The guest comes from body-centred cubic Ta. A removed host atom goes to a reservoir at either of two limits. Each is where the host meets that pure element (face-centred cubic Ni; diamond-cubic Si) or, if that comes first, where the other element's vacancies cost nothing. Each method has its own limits, which are named as in r²SCAN. These are outer bounds, which ignore antisites, the host's other compounds and any that the guest would form. A relaxation volume is by how much the defect would swell a free crystal, from the cell's pressure. The strain energy is roughly what that swelling would take off the solution energy, and hasn't been taken off. A route's highest saddle includes the making of any vacancy, and so is its activation energy in equilibrium, along its easiest direction. Routes and sites that aren't listed aren't compared, and may be lower.", "known_errors": "These solution energies haven't been checked against measurements. Interstitials' barriers in compounds haven't been checked against measurements. In compounds, activation energies were on average 51% off the measured ones, and 9 of 10 were too high. That misses our mark for the values. In tests, a final mesh 1.6 times as dense moved 9 solution energies by 0.03 eV on average (0.9% of their size, and 0.06 eV at most). Cells of twice the size moved 15 solution energies by 0.05 eV on average (1.4% of their size, and 0.19 eV at most). VASP in our DFT code's place moved 9 solution energies by 0.01 eV on average (0.3% of their size, and 0.03 eV at most).", "doubts": ["Some of these results are doubtful; see the notes after them."], "host": {"name": "Ni₃Si", "structure": "Cu₃Au type", "space_group": "Pm-3m (221)", "r²SCAN lattice constants, Å": [3.464, 3.464, 3.464], "r²SCAN bulk modulus, GPa": 240, "supercell": "108 sites, at least 10.39 Å from their images", "formation energy, eV per atom": {"r²SCAN": -0.43, "PBEsol": -0.53, "RPBE": -0.43, "optB86b-vdW": -0.45}, "r²SCAN mean Bader charges, e": {"Ni": -0.16, "Si": 0.47}, "r²SCAN chemical potentials, in eV from the pure elements'": {"Ni-rich": {"Ni": 0.0, "Si": -1.74}, "Si-rich": {"Ni": -0.58, "Si": 0.0}}}, "sites": {"on the Ni site": {"solution energy, eV": {"against pure Ni": {"r²SCAN": 1.05, "PBEsol": 1.11, "RPBE": 0.88, "optB86b-vdW": 0.96}, "Ni-rich": {"r²SCAN": 1.05, "PBEsol": 1.11, "RPBE": 0.88, "optB86b-vdW": 0.96}, "Si-rich": {"r²SCAN": 0.47, "PBEsol": 0.41, "RPBE": 0.31, "optB86b-vdW": 0.36}}, "agreement": "r²SCAN, PBEsol, RPBE and optB86b-vdW put its value against pure Ni from 0.88 to 1.11 eV, a spread of 22% of r²SCAN's value.", "in r²SCAN": {"guest's nearest atoms' distances, Å": {"Ni": [2.49, 2.49, 2.49, 2.49, 2.49, 2.49, 2.49, 2.49], "Si": [2.64, 2.64, 2.64, 2.64]}, "guest's Bader charge, e": 1.26, "guest's Bader volume, Å³": 11.9, "guest's moment, μB": 0.0, "relaxation volume, Å³": 10.2, "those distances in the perfect crystal, Å": {"Si": [2.45, 2.45, 2.45, 2.45], "Ni": [2.45, 2.45, 2.45, 2.45, 2.45, 2.45, 2.45, 2.45]}, "guest's distance from the site, Å": 0.0, "largest move of a host atom, Å": 0.19, "strain energy of the fixed cell, eV": 0.07, "atoms around the guest (x y z from it, Å)": "Ni 0.00 1.77 1.75; Ni 0.00 -1.77 1.75; Ni 0.00 1.77 -1.75; Ni -1.77 0.00 -1.75; Ni -1.77 0.00 1.75; Ni 0.00 -1.77 -1.75; Ni 1.77 0.00 -1.75; Ni 1.77 0.00 1.75; Si 1.87 -1.87 0.00; Si -1.87 1.87 0.00; Si 1.87 1.87 0.00; Si -1.87 -1.87 0.00; Ni -3.44 0.00 0.00; Ni 0.00 3.44 0.00; Ni 0.00 -3.44 0.00; Ni 3.44 0.00 0.00; Ni 0.00 0.00 3.46; Ni 0.00 0.00 -3.46"}}, "on the Si site": {"solution energy, eV": {"against pure Si": {"r²SCAN": 0.73, "PBEsol": 0.85, "RPBE": 0.6, "optB86b-vdW": 0.56}, "Ni-rich": {"r²SCAN": -1.01, "PBEsol": -1.26, "RPBE": -1.11, "optB86b-vdW": -1.25}, "Si-rich": {"r²SCAN": 0.73, "PBEsol": 0.85, "RPBE": 0.6, "optB86b-vdW": 0.56}}, "agreement": "r²SCAN, PBEsol, RPBE and optB86b-vdW put its value against pure Si from 0.56 to 0.85 eV, a spread of 40% of r²SCAN's value.", "in r²SCAN": {"guest's nearest atoms' distances, Å": {"Ni": [2.5, 2.5, 2.5, 2.5, 2.5, 2.5, 2.5, 2.5, 2.5, 2.5, 2.5, 2.5]}, "guest's Bader charge, e": 1.35, "guest's Bader volume, Å³": 11.7, "guest's moment, μB": 0.0, "relaxation volume, Å³": 6.7, "those distances in the perfect crystal, Å": {"Ni": [2.45, 2.45, 2.45, 2.45, 2.45, 2.45, 2.45, 2.45, 2.45, 2.45, 2.45, 2.45]}, "guest's distance from the site, Å": 0.0, "largest move of a host atom, Å": 0.06, "strain energy of the fixed cell, eV": 0.03, "atoms around the guest (x y z from it, Å)": "Ni 0.00 1.77 -1.77; Ni -1.77 1.77 0.00; Ni 1.77 1.77 0.00; Ni 1.77 0.00 -1.77; Ni 0.00 1.77 1.77; Ni -1.77 0.00 -1.77; Ni 1.77 -1.77 0.00; Ni -1.77 0.00 1.77; Ni 0.00 -1.77 -1.77; Ni -1.77 -1.77 0.00; Ni 1.77 0.00 1.77; Ni 0.00 -1.77 1.77; Si 0.00 3.45 0.00; Si 0.00 0.00 -3.45; Si -3.45 0.00 0.00; Si 3.45 0.00 0.00; Si 0.00 0.00 3.45; Si 0.00 -3.45 0.00"}}, "added, as an interstitial": {"solution energy, eV": {"r²SCAN": 4.11, "PBEsol": 4.08, "RPBE": 3.44, "optB86b-vdW": 3.66}, "agreement": "r²SCAN, PBEsol, RPBE and optB86b-vdW put it from 3.44 to 4.11 eV, a spread of 16% of r²SCAN's value.", "in r²SCAN": {"form": "The guest is on a site of Ni, 0.19 Å from its centre. Empty or shared site: Ni (2.3 Å from the guest). An atom of Ni (2.5 Å from the guest) lies off the sites, 2.09 Å from an atom of Ni. An atom of Ni (2.5 Å from the guest) lies off the sites, 2.09 Å from an atom of Ni.", "guest's nearest atoms' distances, Å": {"Ni": [2.51, 2.51, 2.51, 2.52, 2.52, 2.57, 2.58, 2.58, 2.61, 3.22], "Si": [2.67, 2.67, 2.69, 2.69]}, "guest's Bader charge, e": 1.4, "guest's Bader volume, Å³": 11.8, "guest's moment, μB": 0.0, "relaxation volume, Å³": 27.6, "strain energy of the fixed cell, eV": 0.51}}}, "compared": {"Ni-rich": {"lowest of these sites": {"r²SCAN": "Si site", "PBEsol": "Si site", "RPBE": "Si site", "optB86b-vdW": "Si site"}, "each route's highest saddle over the guest on its lowest site, eV": {"as an interstitial": {"r²SCAN": 7.28, "PBEsol": 7.5, "RPBE": 6.42, "optB86b-vdW": 6.85}, "by Ni vacancies": {"r²SCAN": 4.4, "PBEsol": 4.83, "RPBE": 4.01, "optB86b-vdW": 4.43}}, "lowest of these routes": {"r²SCAN": "by Ni vacancies", "PBEsol": "by Ni vacancies", "RPBE": "by Ni vacancies", "optB86b-vdW": "by Ni vacancies"}}, "Si-rich": {"lowest of these sites": {"r²SCAN": "Ni site", "PBEsol": "Ni site", "RPBE": "Ni site", "optB86b-vdW": "Ni site"}, "each route's highest saddle over the guest on its lowest site, eV": {"as an interstitial": {"r²SCAN": 5.8, "PBEsol": 5.83, "RPBE": 5.0, "optB86b-vdW": 5.24}, "by Ni vacancies": {"PBEsol": 1.75, "RPBE": 1.46, "optB86b-vdW": 1.61}}, "lowest of these routes": {"r²SCAN": "by Ni vacancies", "PBEsol": "by Ni vacancies", "RPBE": "by Ni vacancies", "optB86b-vdW": "by Ni vacancies"}}}, "notes_on_the_results": {"doubts": ["With the quicker settings r²SCAN also found a structure 0.11 eV under the lowest interstitial, in which the defect has come apart or disordered the host. It isn't counted.", "The route as an interstitial has doubts, which its own record lists.", "The route by Ni vacancies has doubts, which its own record lists."]}, "run_times": ["r²SCAN relaxation of the perfect supercell, in our DFT code (108 atoms): 38 s on 16 vCPUs (AMD EPYC).", "r²SCAN single points at the full cutoff, on the fine mesh with a search for lower electronic states, and on the coarse mesh, in our DFT code, 6 runs (108 to 109 atoms): 39 to 80 s each on one H100.", "single points in PBEsol, RPBE, optB86b-vdW, in our DFT code, 4 runs (108 to 109 atoms): 10 to 28 s each on one H100.", "relaxations of a reference crystal or molecule in each functional, in our DFT code, 8 runs (1 to 8 atoms): 5 to 20 s each on 8 vCPUs (AMD EPYC).", "a search for single sites' forms with the learned potential PET-MAD-S 1.6, which only proposes structures, 2 runs (108 atoms): 79 to 121 s each on 4 vCPUs (AMD EPYC, Intel Xeon).", "r²SCAN relaxations of one site, in our DFT code, 2 runs (108 atoms): 83 to 91 s each on 8 vCPUs (AMD EPYC).", "a search for forms and paths with the learned potential PET-MAD-S 1.6, which only proposes structures (109 atoms): 5,082 s on 8 vCPUs (AMD EPYC).", "a stretch of the search for the lowest path, which is many r²SCAN relaxations and elastic bands, in our DFT code (109 atoms): 331 s on one H100."]}